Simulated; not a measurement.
{"formula": "MnAl12", "space_group": "Im-3", "property": "relaxed structure and formation energy", "method": {"name": "r²SCAN", "program": "dft", "known_error": "On magnetic metals in our tests, it missed measured formation enthalpies by 0.08 eV per atom and volumes by 2% on average."}, "notes": ["A learned potential took the relaxation's first steps, and DFT finished it. No distortion of lower symmetry was looked for, except any that an order of spins or orbitals brings, so the crystal may be unstable against one.", "The hull is built from a list of measured and predicted phases of these elements, in the same method. Most of those were relaxed by a learned potential and then loosely by DFT, which in a few left the potential's cell as it was.", "In our tests the cohesive energies of 22 transition metals missed by 0.4 eV per atom on average, and a compound carries its elements' errors in proportion.", "The states at the Fermi level are averaged over about 0.1 eV.", "The formation energy is relative to antiferromagnetic δ-Mn (lower in r²SCAN than its usual form) and fcc Al.", "Our list of phases has no other structure of this formula, so none was compared.", "r²SCAN can give a metal moments that are too large, or that the real one lacks, and can choose the wrong order."], "values": {"formation_energy_eV_per_atom": -0.068, "energy_above_hull_meV_per_atom": 3, "cohesive_energy_eV_per_atom": 3.63, "band_gap_eV": 0.0, "states_at_fermi_level_per_eV_per_atom": 0.29, "unenhanced_sommerfeld_coefficient_mJ_per_K2_per_mol_of_atoms": 0.67, "density_g_per_cm3": 3.03, "volume_Å3_per_atom": 15.95, "magnetic_order": "antiferromagnetic", "kind_of_order_is_decided_in_this_method": true, "net_moment_μB_per_formula_unit": 0.0, "dimensions_of_bonding": 3, "is_polar": false, "nearest_neighbours_Å": {"Mn–Al": 2.66}, "neighbours": {"Mn": "12 Al at 2.66 Å [icosahedron]", "Al": "1 Mn at 2.66 Å and 10 Al at 2.76 to 2.92 Å"}, "lowest_mixture_of_other_formulas": [{"formula": "Al", "share_of_atoms": 0.667}, {"formula": "Mn3Al10", "space_group": "P6_3/mmc", "share_of_atoms": 0.333, "formation_energy_eV_per_atom": -0.214, "structure_is_from": "the Materials Project"}], "energy_above_that_mixture_meV_per_atom": 3}, "structure": {"cell": {"a": 7.457}, "sites": [["Mn", "2a", 0, 0, 0], ["Al", "24g", 0, 0.1868, 0.3042]], "relaxed_in": "r²SCAN", "before_relaxation": {"source": "a calculated one from the Materials Project", "space_group": "Im-3", "cell": {"a": 7.404}, "sites": [["Mn", "2a", 0, 0, 0], ["Al", "24g", 0, 0.1852, 0.3049]]}}, "notes_on_the_results": {"notes": ["The relaxed crystal is itself among the listed phases, one from the Materials Project, and the Materials Project or the COD lists a sample in its space group."]}, "run_times": {"relaxation_and_ground_state": ["r²SCAN single point, 6 runs (13 atoms): from 3 s (6×6×6 k-mesh, light settings) to 29 s (256 k-points, spin-polarised, light settings) on 4 vCPUs, summing to 87 s.", "r²SCAN single point, 9 runs (spin-polarised): from 9 s to 36 s (both of those: 26 atoms, 108 k-points, light settings) on 16 vCPUs, summing to 2.4 min.", "r²SCAN relaxation, 9 runs: from 6 s (13 atoms, 6×6×6 k-mesh, 3 steps) to 89 s (13 atoms, 6×6×6 k-mesh, spin-polarised, 7 steps) on 16 vCPUs, summing to 6.8 min.", "r²SCAN single point with band energies (26 atoms, 250 k-points, bands at 48 k-points, spin-polarised): 31 s on 16 vCPUs (AMD EPYC).", "Together these used 2.7 vCPU-hours."]}}